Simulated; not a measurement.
{"formula": "Ga7AlAs8", "space_group": "F-43m", "property": "a dopant's or impurity's charge states, levels and formation energy", "of": {"defect": "Zn on Al's site"}, "series": ["Guests on Al's site in Ga7AlAs8 (F-43m)", "Zn on Al's site in different crystals"], "results": {"r²SCAN": {"method": {"name": "r²SCAN supercell at one k-point, searched from several starting structures in PBEsol, corrected for its size, and set against HSE06's band edges, with the energies of the states that are stable or nearly so from a larger supercell of 128 atoms at four k-points", "program": "VASP 6.6.1 for the supercells and the alignment of the band edges, and our DFT code for the host's permittivities, gap in HSE06 and competing phases, with our own scripts for the search, the relaxations and the size correction", "known_error": "As it's run here, 23 levels of single acceptors were 0.20 eV from measured ones on average, or 48% of their mean depth, and mostly too deep. It gave no value for 1 more, which may be the harder ones. The tests of the method as it's run here weren't blind: the calculation, and our rules for which values count, were refined after results on those cases had been seen, though nothing was fitted to them. With earlier builds and no larger supercell, a blind test missed our pass mark on 15 acceptors, whose depths were 0.20 eV from measured ones on average (75% of the mean depth), and mostly too large. Formation energies were checked only for 8 interstitial 3d metals in Si, and were 0.43 eV (16%) from measured ones on average, and mostly too low.", "formation_energies": "They are VASP's, all lowered by 0.01 eV, which is our DFT code's difference from it on single points at a charge of −1, each with its own elements. That is because VASP's PAW files here are lighter."}, "values": {"host_band_gap_in_HSE06_eV": 1.48, "stable_charges": [0, -1], "transition_levels": [{"charges": "0/-1", "rests_on": "a hydrogen-like model with r²SCAN's band mass", "above_valence_band_eV": 0.04, "below_conduction_band_eV": 1.45, "kind": "shallow acceptor"}], "formation_energy_with_fermi_level_at_valence_band_top_eV": {"0": 0.55, "-1": 0.59}, "formation_energy_with_fermi_level_in_mid_gap_eV": -0.16, "growth_for_these_energies": {"favours_the_defect": "most", "chemical_potentials_from_elements_at_0_K_eV": {"Zn": -0.22, "Al": -1.03}, "in_equilibrium_with": ["solid Zn₃As₂ from the Materials Project", "solid ZnAs₂ from the Materials Project", "solid AlAs from the Materials Project"]}}, "bader_charges": {"method": "Bader's partition of r²SCAN's density in our DFT code, on VASP's structures and spins, in units of e. They are usually much smaller than formal charges.", "by_the_cell's_charge": {"−1": {"guest": 0.58, "atom_that_it_replaces": 2.1, "nearest_neighbours": [{"element": "As", "count": 4, "mean_charge": -0.77, "in_the_perfect_crystal": -1.11}]}}}, "second_code": {"method": "Our DFT code repeated the stable states in r²SCAN as single points on VASP's structures and spins, with its own PAW files and its own energies of the elements. It then searched each for a lower electronic state, with the spin free and the atoms held. The structures, the band edges, any change in a larger supercell and any hydrogen-like estimate are taken from the first calculation, so those aren't checked.", "formation_energy_from_the_elements_in_mid_gap": {"VASP_eV": 0.66, "dft_eV": 0.65, "difference_as_percent": -0.9}, "search_by_charge": {"−1": "It found no state more than 0.05 eV lower."}}}, "HSE06": {"method": {"name": "HSE06 supercell at one k-point, with the atoms relaxed from where r²SCAN left them after a search in PBEsol, and corrected for its size, with r²SCAN's changes of energy in a larger supercell of 128 atoms at four k-points", "program": "Our DFT code, after the semilocal runs in VASP 6.6.1, with our own scripts for the search, the relaxations and the size correction", "known_error": "As it's run here, 22 levels of single acceptors were 0.12 eV from measured ones on average, or 29% of their mean depth. It gave no value for 2 more, which may be the harder ones. The tests of the method as it's run here weren't blind: the calculation, and our rules for which values count, were refined after results on those cases had been seen, though nothing was fitted to them."}, "values": {"host_band_gap_eV": 1.48, "stable_charges": [0, -1], "transition_levels": [{"charges": "0/-1", "rests_on": "a hydrogen-like model with r²SCAN's band mass", "above_valence_band_eV": 0.04, "below_conduction_band_eV": 1.45, "kind": "shallow acceptor"}]}}, "DD-RSH-CAM": {"method": {"name": "DD-RSH-CAM supercell at one k-point, with the atoms relaxed from where r²SCAN left them after a search in PBEsol, and corrected for its size, with r²SCAN's changes of energy in a larger supercell of 128 atoms at four k-points", "program": "Our DFT code, after the semilocal runs in VASP 6.6.1, with our own scripts for the search, the relaxations and the size correction", "known_error": "As it's run here, 20 levels of single acceptors were 0.53 eV from measured ones on average, or 122% of their mean depth, and mostly too deep. We count that as a miss. It gave no value for 4 more, which may be the harder ones. The tests of the method as it's run here weren't blind: the calculation, and our rules for which values count, were refined after results on those cases had been seen, though nothing was fitted to them."}, "values": {"host_band_gap_eV": 1.71, "stable_charges": [0, -1], "transition_levels": [{"charges": "0/-1", "rests_on": "a hydrogen-like model with r²SCAN's band mass", "above_valence_band_eV": 0.04, "below_conduction_band_eV": 1.67, "kind": "shallow acceptor"}]}}}, "agreement": "The functionals r²SCAN, HSE06 and DD-RSH-CAM agree that this defect can turn negative (an acceptor level), and that it is stable at a charge of 0 and −1. A level counts here however deep it is, and needn't dope the crystal. The one level that can be compared is (0/−1): r²SCAN, HSE06 and DD-RSH-CAM make it shallow by the same hydrogen-like model, and differ by 1% of the gap. These results aren't independent: the hybrids start from r²SCAN's structures and spins, or from each other's, and try no other charge, and r²SCAN takes HSE06's band edges.", "formation_energy_from_the_elements_in_mid_gap": {"about": "The guest comes from its element at 0 K, and any atom that it replaces returns to its own, so no compound limits their chemical potentials. The Fermi level is in the middle of HSE06's gap, and each method has its own lowest charge there. The elements have r²SCAN's structures and magnetic orders in each method, but for weak moments and moves worth under 0.05 eV, and any change that r²SCAN found in a larger supercell is added in each. Unless it's noted otherwise, the r²SCAN and rev-vdW-DF2 values are VASP's, shifted by our DFT code's difference from it on single points in r²SCAN. The HSE06 value comes from the same code and supercells as its levels, with no dispersion forces. The rev-vdW-DF2 value comes from single points in VASP on r²SCAN's structures and spins, at each charge within 0.5 eV of the lowest in r²SCAN. HSE06's and rev-vdW-DF2's formation energies haven't been checked against measurements.", "r²SCAN": {"program": "VASP, shifted towards our DFT code", "charge": -1, "energy_eV": 0.65}, "HSE06": {"program": "our DFT code", "charge": -1, "energy_eV": 0.7, "by_charge_with_fermi_level_at_valence_band_top_eV": {"−1": 1.44}}, "rev-vdW-DF2": {"program": "VASP, shifted towards our DFT code", "charge": -1, "energy_eV": 0.62}, "agreement": {"on_the_sign": "they agree", "spread_eV": 0.08, "spread_as_percent_of_the_mean_size": 12}}, "explaining_quantities": {"about": "These are for the first supercell, and the charges that came out stable, except those whose energy is only an estimate. Each functional relaxes from the last one's structure, and stops once it's predicted to gain under 8 meV more (16 in r²SCAN, after its first step), so distances may be a few hundredths of an Å off its own minimum, or still the last one's. One k-point can split bonds that should be equal, by as much as 6% for a soft centre in a narrow gap, and so a splitting of that size doesn't show a real distortion. A guest's move off its site may be false too. Orbitals are Kohn–Sham ones at the supercell's one k-point, which misses the band edges, and count from that functional's own valence-band top with no correction for the cell's charge, so they aren't transition levels. The nearest atoms needn't all be bonded.", "host_band_edges_on_r²SCAN's_structure_with_the_mean_potentials_aligned": {"r²SCAN": {"valence_band_top_eV": 0.0, "conduction_band_bottom_eV": 1.06}, "HSE06": {"valence_band_top_eV": -0.17, "conduction_band_bottom_eV": 1.31}}, "host_static_permittivity_in_r²SCAN_principal_values": [13.1, 13.1, 13.1], "r²SCAN": {"moments_and_shares": "within VASP's atomic spheres", "nearest_atoms_of_the_replaced_atom_Å": {"As": [2.45, 2.45, 2.45, 2.45]}, "by_charge": {"-1": {"no_atom_moved_in_this_functional": true, "nearest_atoms_Å": {"As": [2.42, 2.42, 2.42, 2.42]}, "guest_off_its_site_Å": 0.0, "largest_move_of_a_host_atom_Å": 0.04, "the_cell's_moment_μB": 0, "highest_filled_orbital": {"eV": -0.08, "percent_on_the_guest": 2}, "lowest_empty_orbital": {"eV": 1.6, "percent_on_the_guest": 0}}}}, "HSE06": {"moments_and_shares": "Hirshfeld's and Voronoi's, in our DFT code", "nearest_atoms_of_the_replaced_atom_Å": {"As": [2.45, 2.45, 2.45, 2.45]}, "by_charge": {"-1": {"nearest_atoms_Å": {"As": [2.44, 2.44, 2.44, 2.44]}, "guest_off_its_site_Å": 0.0, "largest_move_of_a_host_atom_Å": 0.03, "the_cell's_moment_μB": 0, "highest_filled_orbital": {"eV": -0.12, "percent_on_the_guest": 2}, "lowest_empty_orbital": {"eV": 2.02, "percent_on_the_guest": 0}}}}, "DD-RSH-CAM": {"moments_and_shares": "Hirshfeld's and Voronoi's, in our DFT code", "nearest_atoms_of_the_replaced_atom_Å": {"As": [2.44, 2.44, 2.44, 2.44]}, "by_charge": {"-1": {"nearest_atoms_Å": {"As": [2.45, 2.45, 2.45, 2.46]}, "guest_off_its_site_Å": 0.0, "largest_move_of_a_host_atom_Å": 0.03, "the_cell's_moment_μB": 0, "highest_filled_orbital": {"eV": -0.12, "percent_on_the_guest": 2}, "lowest_empty_orbital": {"eV": 2.14, "percent_on_the_guest": 0}}}}}, "structure": {"host": {"relaxed_in": "r²SCAN", "relaxed_by": "our DFT code", "cell": {"a": 11.34}, "sites": [["Ga", "4a", 0, 0, 0], ["Ga", "24g", 0.0002, 0.25, 0.25], ["Al", "4b", 0.5, 0.5, 0.5], ["As", "16e", 0.3751, 0.3751, 0.3751], ["As", "16e", 0.875, 0.875, 0.875]], "starting_structure": "an ordered model of a disordered alloy, made by putting other elements into a structure from the Materials Project or the Crystallography Open Database and relaxing it with the learned potential PET-OMat"}, "defect_in_r²SCAN": {"supercell_vectors_Å": [[0.0, 11.34, 0.0], [-11.34, 0.0, 0.0], [0.0, 0.0, 11.34]], "the_16_nearest_atoms_from_the_guest_by_charge_Å": {"-1": [["As", 1.39, 1.4, -1.4], ["As", -1.39, 1.41, 1.39], ["As", 1.41, -1.39, 1.39], ["As", -1.39, -1.39, -1.42], ["Ga", 0.04, -2.81, 2.81], ["Ga", -2.82, 0.04, 2.81], ["Ga", -2.81, -2.81, -0.05], ["Ga", 2.83, -0.02, 2.82], ["Ga", -0.02, 2.83, 2.82], ["Ga", -2.82, 2.83, 0.01], ["Ga", 2.83, 2.83, -0.04], ["Ga", 2.83, -2.82, 0.01], ["Ga", 0.03, 2.82, -2.83], ["Ga", -2.82, -0.02, -2.83], ["Ga", 2.82, 0.03, -2.83], ["Ga", -0.02, -2.82, -2.84]]}}}, "notes": {"on all the methods": ["Charges from +1 to −1 were calculated, in a supercell of 64 atoms whose images lie 11.3 Å apart. There, at one mean-value k-point, away from Γ, VASP relaxed twelve defect structures with PBEsol, and then, with r²SCAN, the best at each charge that the defect held. A relaxation stops, often at its first step in the second functional, once it is predicted to gain under 4 meV more in the first or 8 meV in the second (16 after its first step), and that gain is counted. One that runs out of steps may have up to 50 meV left. The size correction (after Kumagai and Oba) uses a static permittivity of 13.1. Of the structures in PBEsol, 4 began from random distortions, at a charge of −1. Where PBEsol left other forms near the best there, the lowest few were relaxed in r²SCAN too. That stage found no clearly lower state that is counted.", "Only the nearest neighbours are listed, so longer bonds may be left out.", "Every value leaves out spin–orbit coupling, which in r²SCAN narrows the host's gap by 0.10 eV (10%).", "The host was relaxed with its symmetry kept. On a coarser k-mesh that both codes took, VASP's gap with the supercell's PAW files differs from our DFT code's in HSE06 by −0.015 eV (−1.0%), and in DD-RSH-CAM by −0.066 eV (−3.8%). The conduction-band bottom is set by our DFT code's gap, so depths below it from VASP's cells would change by as much against VASP's own.", "DD-RSH-CAM's share of exact exchange comes from the electronic permittivity in r²SCAN, and wasn't made self-consistent. Fitted to the screening in the random-phase approximation on r²SCAN's bands, its inverse range is 1.20 Å⁻¹.", "The search can still miss a lower structure. In 91 settled defects of a random sample, twelve further random starting structures at each charge that they held lowered the least energy at some Fermi level by over 0.1 eV in 11, in r²SCAN's first supercell. The median of those falls was 0.4 eV (17% of the gap), and the largest 1.9 eV. Counting unstable charges too, 27 of 424 states fell by over 0.1 eV. This record's values include no such further random structures.", "To scale any error here, 0.1 eV is 6.7% of this crystal's gap in HSE06. The tests and other runs of ours that the methods' notes cite mostly used earlier builds of the programs."], "on r²SCAN": ["Aligned by the mean electrostatic potential, HSE06's valence-band top lies 0.17 eV below r²SCAN's, and its conduction-band bottom 0.25 eV above r²SCAN's, whose gap is 1.06 eV with the supercell's settings. Unless it is said below, a deep level stays put while those edges move, so its depth changes by that edge's shift.", "With r²SCAN, VASP also relaxed the states that are stable or nearly so in a larger supercell, of 128 atoms whose images lie 16.0 Å apart, and corrected them likewise. That changed their energies by 0.00 eV at −1. In that cell they and the perfect crystal were last relaxed with four k-points in place of one, which by itself changed their energies by up to 0.01 eV. The results include those changes, while the structures are the first cell's. Any other charge takes the change of the nearest one that was repeated. Counting from the valence-band top, the first cell alone gave (0/−1) shallow, about 0.036 eV from the valence-band top by a hydrogen-like model.", "The level (0/−1) is shallow: no deeper state of its hole was found by a search that began in PBEsol, and a hydrogen-like model with a calculated band mass of 0.45 free-electron masses binds it by roughly 0.036 eV.", "At a charge of −1, it has 4 As at 2.42 Å, where Al had 4 As at 2.45 Å.", "These energies put the crystal 2 meV per atom above its competing phases of other formulas, which is within the functional's error, so it is taken as level with them, which narrows the chemical potentials' range or fixes them.", "With the Fermi level less than 0.90 eV below the conduction-band bottom its energy is below zero, so it would form until it had pushed the Fermi level back.", "The chemical potentials rest on energies at 0 K in r²SCAN, by our DFT code, of the elements, the host and any competing phases, each relaxed within its symmetry and searched for lower magnetic states in small cells. Those phases were picked from lists of known and predicted crystals by earlier calculations and learned potentials' estimates, so one may have been missed. Unmeasured cells that seem to be only the host with a little of the guest weren't counted."], "on HSE06": ["Our DFT code then relaxed the perfect cell and two of the defect's structures in HSE06, on the same lattice. The perfect cell's atoms hardly moved. The valence-band top and the gap of 1.48 eV are HSE06's by our DFT code for the crystal's own cell, whose atoms were relaxed likewise, but on a k-mesh and with its symmetry kept. That hardly changed the gap.", "At each structure's end our DFT code searched for a lower electronic state, with the net spin free. The atoms were held in that search, so it can miss a state that is lower only once they have moved. For the states that count it found none more than 0.03 eV lower.", "With r²SCAN, VASP also relaxed the states that are stable or nearly so in a larger supercell, of 128 atoms whose images lie 16.0 Å apart, and corrected them likewise. That changed their energies by 0.00 eV at −1. In that cell they and the perfect crystal were last relaxed with four k-points in place of one, which by itself changed their energies by up to 0.01 eV. HSE06 wasn't run in that cell, and its energies at those charges are given the same changes. Any other charge takes the change of the nearest one that was repeated.", "As the Fermi level rises through the gap, the defect's charge goes from 0 to −1. (0/−1) is shallow: no deeper state of its hole was found, and a hydrogen-like model with a calculated band mass of 0.45 free-electron masses binds it by roughly 0.036 eV. No positive state was found to be stable in the gap.", "Counting from the valence-band top, the study from r²SCAN's energies, in the same gap, has (0/−1) shallow, about 0.036 eV from the valence-band top by a hydrogen-like model.", "At a charge of −1, it has 4 As at 2.44 Å, where Al had 4 As at 2.45 Å.", "In HSE06 some of the charge is in a band at a charge of 0, so that state is left out.", "The defect's own relaxation in HSE06 gained 0.01 eV at −1.", "These further numbers aren't settled. A state at a charge of 0 isn't counted, since some of the charge is in a band. If it is counted, then by HSE06's own states, at 0 and −1, (0/−1) lies 0.08 eV above the valence-band top. The energy of so spread a hole depends on the cell. At its one k-point, the perfect crystal's highest filled level lies 0.22 eV below the valence-band top, and the hole gains up to 0.09 eV by exchange with itself.", "A shallow level's depth isn't the hybrid's own, since the model takes the mass and permittivity that the study in r²SCAN used."], "on DD-RSH-CAM": ["Our DFT code then relaxed the perfect cell and two of the defect's structures in DD-RSH-CAM, on the same lattice. The perfect cell's atoms moved by up to 0.01 Å, which gained 0.00 eV, and the defect's structures were given the same moves beforehand. The valence-band top and the gap of 1.71 eV are DD-RSH-CAM's by our DFT code for the crystal's own cell, whose atoms were relaxed likewise, but on a k-mesh and with its symmetry kept. That hardly changed the gap. DD-RSH-CAM's share of exact exchange falls from 100% at short range to 9% at long range, which is the inverse of the crystal's electronic permittivity, and is half way between at 0.4 Å.", "At each structure's end our DFT code searched for a lower electronic state, with the net spin free. The atoms were held in that search, so it can miss a state that is lower only once they have moved. For the states that count it found none more than 0.03 eV lower.", "With r²SCAN, VASP also relaxed the states that are stable or nearly so in a larger supercell, of 128 atoms whose images lie 16.0 Å apart, and corrected them likewise. That changed their energies by 0.00 eV at −1. In that cell they and the perfect crystal were last relaxed with four k-points in place of one, which by itself changed their energies by up to 0.01 eV. DD-RSH-CAM wasn't run in that cell, and its energies at those charges are given the same changes. Any other charge takes the change of the nearest one that was repeated.", "As the Fermi level rises through the gap, the defect's charge goes from 0 to −1. (0/−1) is shallow: no deeper state of its hole was found, and a hydrogen-like model with a calculated band mass of 0.45 free-electron masses binds it by roughly 0.036 eV. No positive state was found to be stable in the gap.", "Counting from the valence-band top, the study from r²SCAN's energies, in HSE06's gap of 1.5 eV, has (0/−1) shallow, about 0.036 eV from the valence-band top by a hydrogen-like model.", "At a charge of −1, it has 4 As at 2.45 Å, where Al had 4 As at 2.44 Å.", "In DD-RSH-CAM some of the charge is in a band at a charge of 0, so that state is left out.", "The defect's own relaxation in DD-RSH-CAM gained 0.03 eV at −1.", "These further numbers aren't settled. A state at a charge of 0 isn't counted, since some of the charge is in a band. If it is counted, then by DD-RSH-CAM's own states, at 0 and −1, (0/−1) lies 0.14 eV above the valence-band top. The energy of so spread a hole depends on the cell. At its one k-point, the perfect crystal's highest filled level lies 0.22 eV below the valence-band top, and the hole gains up to 0.15 eV by exchange with itself.", "A shallow level's depth isn't the hybrid's own, since the model takes the mass and permittivity that the study in r²SCAN used."]}, "run_times": ["HSE06 single point, with a search for lower states, in our DFT code (64 atoms): 180 s on 8 vCPUs (AMD EPYC).", "HSE06 relaxation, with a search for lower states, in our DFT code, 3 runs (64 atoms): 117 to 629 s each on 8 vCPUs (AMD EPYC, Intel Xeon).", "HSE06 band edges of the host in our DFT code, 2 runs (16 atoms): 17 to 40 s each on 16 vCPUs (AMD EPYC, Intel Xeon).", "HSE06 relaxation of the host's own cell in our DFT code (16 atoms): 37 s on 16 vCPUs (Intel Xeon).", "DD-RSH-CAM single point, with a search for lower states, in our DFT code (64 atoms): 259 s on 8 vCPUs (AMD EPYC).", "DD-RSH-CAM relaxation, with a search for lower states, in our DFT code, 3 runs (64 atoms): 169 to 653 s each on 8 vCPUs (AMD EPYC, Intel Xeon).", "DD-RSH-CAM band edges of the host in our DFT code (16 atoms): 20 s on 16 vCPUs (AMD EPYC).", "DD-RSH-CAM relaxation of the host's own cell in our DFT code (16 atoms): 61 s on 8 vCPUs (AMD EPYC).", "DD-RSH-CAM band edges of the host in our DFT code (16 atoms): 48 s on 8 vCPUs (AMD EPYC).", "HSE06 single point of a reference in our DFT code, 2 runs (1 to 2 atoms): 11 to 15 s each on 8 vCPUs (AMD EPYC).", "r²SCAN single point, with a search for lower states, in our DFT code, 2 runs (64 atoms): 52 to 166 s each on 8 vCPUs (AMD EPYC, Intel Xeon).", "r²SCAN single point of a reference in our DFT code, 2 runs (1 to 2 atoms): 2 to 4 s each on 8 vCPUs (AMD EPYC)."]}